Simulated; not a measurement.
{"formula": "CdIn4As4S", "space_group": "R3m", "property": "surface energy and band edges", "of": {"face": "(1 0 -1 4)", "terminations": ["InAs, with CdAs at 0.71 Å, InAs at 1.41 Å and InAs at 2.15 Å beneath it as cut", "InS, with InAs at 0.69 Å beneath it as cut"]}, "method": {"name": "r²SCAN+rVV10 on a slab", "program": "dft"}, "notes": ["The cut breaks 7.8 In–As (2.61 to 2.65 Å) and 2.6 Cd–S (2.62 Å) bonds per nm², for the two new faces together.", "The slab's two sides differ, so its energy and stress are their means, and any pair of numbers is in the order of the terminations.", "The slab is bare and stoichiometric. A learned potential (PET-OMat) chose its cut."], "caution": "Some of these results are doubtful; see the notes after them.", "structure": {"cell": {"a": 4.275, "c": 52.262}, "sites": [["Cd", "3a", 0, 0, 0], ["In", "3a", 0, 0, 0.1996], ["In", "3a", 0, 0, 0.3983], ["In", "3a", 0, 0, 0.6003], ["In", "3a", 0, 0, 0.7988], ["As", "3a", 0, 0, 0.1489], ["As", "3a", 0, 0, 0.5496], ["As", "3a", 0, 0, 0.7481], ["As", "3a", 0, 0, 0.9504], ["S", "3a", 0, 0, 0.3504]], "relaxed_in": "r²SCAN+rVV10", "starting_structure": "a calculated one from the Materials Project", "slab": {"atoms": 100, "thickness_A": 17.8, "surface_cell": {"a": 8.55, "b": 18.11, "gamma": 90.0}}}, "values": {"mean_surface_energy_J_per_m2": null, "ionisation_energy_eV": null, "electron_affinity_eV": null}, "ground_state": {"method": "r²SCAN+rVV10", "program": "dft", "energy_above_hull_meV_per_atom": 13, "magnetic_order": "none"}, "notes_on_the_results": {"notes": ["As cut, the slab seems to have an electric field inside, from a polar cut or from charge that passes between its sides, and it wasn't relaxed. Another termination of this face needn't have one. Such a field tilts a slab's levels, and makes its energy depend on its thickness. So its figures are unreliable, and none is given as a value.", "The remaining notes are on the crystal's structure and ground state.", "In r²SCAN+rVV10, a gap as narrow as this crystal's is often half the real one, or less."], "on_the_method": {"known_error": "None applies, since it gives no value."}}, "run_times": {"this_property": ["The learned potential PET-OMat, first guess at the structure, which DFT may not use (10 atoms): 10 s on 4 vCPUs (AMD EPYC).", "The learned potential PET-OMat, screening and relaxations of candidate slabs, 4 runs (at most 128 atoms): from 32 s (1 face) to 3.7 min (14 faces) on 16 vCPUs (Intel Xeon), summing to 6.8 min.", "r²SCAN+rVV10 relaxation in a fixed cell, 4 runs (6 k-points, cell with vacuum): from 83 s (50 atoms, 4 steps) to 3.4 min (80 atoms, 6 steps) on 16 vCPUs (AMD EPYC), summing to 8.9 min.", "r²SCAN+rVV10 single point, 24 runs: from 19 s (10 atoms, 112 k-points) to 11 min (100 atoms, 28 k-points, cell with vacuum) on 16 vCPUs (AMD EPYC), summing to 89 min.", "r²SCAN+rVV10 single point (10 atoms, 128 k-points): 36 s on 4 vCPUs (AMD EPYC).", "r²SCAN+rVV10 single point with band energies, 2 runs (80 atoms, cell with vacuum): 4.7 min (7 k-points, bands at 15 k-points) and 5.5 min (8 k-points, bands at 17 k-points) on 16 vCPUs (AMD EPYC).", "r²SCAN+rVV10 single point with band energies, 2 runs (10 atoms, bands at 1 k-point): 11 s (64 k-points) and 13 s (100 k-points) on 4 vCPUs (AMD EPYC).", "HSE06 single point (10 atoms, 64 k-points): 31 s on 16 vCPUs (AMD EPYC).", "HSE06 single point with band energies (10 atoms, 64 k-points, bands at 3 k-points): 47 s on 16 vCPUs (AMD EPYC).", "HSE06 single point (50 atoms, 3 k-points, cell with vacuum): 27 min on 16 vCPUs (AMD EPYC).", "HSE06 single point (50 atoms, 4 k-points, cell with vacuum): 35 min on 32 vCPUs (AMD EPYC).", "Together these used 57 vCPU-hours.", "These runs were for 8 cuts of its faces together."]}}